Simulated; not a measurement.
{"formula": "In2SnTe4", "space_group": "P-42m", "property": "orbital make-up of the electronic states", "method": {"name": "r²SCAN+rVV10, with Löwdin's projections of the states", "program": "our DFT code", "known_error": "In our tests on 61 crystals, our DFT code and VASP agreed within 0.05 eV on a centre and 1 point on a share nine times in ten, but another choice of orbitals often changes a share by 10 to 60% of itself, and typically moves a centre by 0.1 eV, or by 0.3 for an early metal's d and 0.7 for a metal's p."}, "notes": ["Our DFT code projects the states on free atoms' orbitals, made orthogonal by Löwdin's method, and our own script averages over energy, so counts and shares are approximate.", "A shell's centre is the mean energy of the middle 80% of its filled states, over all its element's atoms, and its marks are the means around their 10% and 90% points. Its count includes its share of the bonds, so a formally empty shell has one too.", "Energies are from the valence-band top, and states are counted down to −17 eV. A shell may have gaps between its marks, so its centre is a mean and needn't be a level. Weight in a distant band can pull a mark far out, and the centre too.", "The shares of the highest filled and the lowest empty state are means over any states that are degenerate with them. Those within 0.3 eV can differ, since a flatter band nearby can outweigh that state.", "The rest of the states lies in shells that aren't named, such as most elements' outer s, or in no orbital, as between the atoms.", "These states are calculated without spin–orbit coupling, which would split In 5p, Sn 5p and Te 5p, and could mix or swap the make-up of the band edges.", "The remaining notes are on the crystal's structure and ground state.", "With spin–orbit coupling a gap in r²SCAN+rVV10 is usually too narrow, so it needn't be nearer the real one than the gap without."], "caution": "The crystal's structure or ground state is in some doubt; see the notes after the results.", "structure": {"cell": {"a": 6.253, "c": 7.058}, "sites": [["In", "2e", 0.5, 0, 0], ["Sn", "1b", 0.5, 0.5, 0.5], ["Te", "4n", 0.2194, 0.2194, 0.2449]], "relaxed_in": "r²SCAN+rVV10", "starting_structure": "a calculated one from the Alexandria database"}, "values": {"filled_shells": {"In 5s": {"electrons_per_atom": 1.1, "centre_eV": -6.78, "lower_mark_eV": -12.0, "upper_mark_eV": -4.9}, "In 5p": {"electrons_per_atom": 1.7, "centre_eV": null, "lower_mark_eV": null, "upper_mark_eV": -2.3}, "Sn 5s": {"electrons_per_atom": 1.9, "centre_eV": -6.32, "lower_mark_eV": -9.0, "upper_mark_eV": -0.5}, "Sn 5p": {"electrons_per_atom": 1.9, "centre_eV": null, "lower_mark_eV": null, "upper_mark_eV": -1.6}, "Te 5s": {"electrons_per_atom": 1.7, "centre_eV": -11.6, "lower_mark_eV": -12.3, "upper_mark_eV": -7.9}, "Te 5p": {"electrons_per_atom": 4.3, "centre_eV": -3.02, "lower_mark_eV": -5.7, "upper_mark_eV": -1.3}}, "shares_within_0.3_eV_of_the_valence_band_top_percent": {"Te 5p": 70, "Sn 5s": 18, "In 5p": 4, "Sn 5p": 3, "Te 5s": 2, "In 5s": 1, "the rest": 2}, "shares_within_0.3_eV_of_the_conduction_band_bottom_percent": {"Te 5p": 41, "In 5s": 31, "Sn 5p": 12, "Te 5s": 7, "In 5p": 5, "the rest": 5}, "shares_of_the_highest_filled_state_percent": {"Te 5p": 74, "Sn 5s": 18, "In 5p": 4, "In 5s": 1, "Te 5s": 1, "the rest": 2}, "shares_of_the_lowest_empty_state_percent": {"Te 5p": 44, "In 5s": 29, "Sn 5p": 13, "Te 5s": 6, "In 5p": 4, "the rest": 4}}, "ground_state": {"method": "r²SCAN+rVV10", "program": "our DFT code", "energy_above_hull_meV_per_atom": 130, "magnetic_order": "none"}, "notes_on_the_results": {"notes": ["Part of In 5p lies far down, among the s bands, which pull its lower mark down to −11.7 eV, and can pull its centre too, which comes out at −5.13 eV, so neither is given as a value.", "Part of Sn 5p lies far down, among the s bands, which pull its lower mark down to −9.2 eV, and can pull its centre too, which comes out at −3.52 eV, so neither is given as a value.", "The remaining notes are on the crystal's structure and ground state.", "In r²SCAN+rVV10, a gap as narrow as this crystal's is often half the real one, or less.", "Spin–orbit coupling takes the ground state's density of states at the Fermi level from 0.00 to 0.04 per eV per atom."]}, "run_times": {"this_property": ["Our DFT code, r²SCAN+rVV10 single point with density of states (7 atoms, 100 k-points, 648-point k-mesh for the density of states): 15 s on 16 vCPUs (AMD EPYC)."]}}